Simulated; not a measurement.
{"formula": "C6H3KN2O4", "space_group": "Cc", "property": "Bader charges", "method": {"name": "r²SCAN+rVV10, with Bader's analysis of the density", "program": "our DFT code", "known_error": "In our tests on over 100 crystals, our DFT code's and VASP's mean charges of an element differed by 0.01 e in the median, and by about 0.3 e at most, in perchlorates, where our DFT code's match a calculation with all the electrons."}, "notes": ["Sites are numbered by element in the order of the structure's list, and are given only where an element's atoms differ by 0.05 e or more.", "A Bader charge is not an oxidation state: in a salt it's usually smaller, and in an alloy it also counts how the atoms share the space.", "Our own script averages the atoms' charges, and gives any maximum of the density on a bond between two like atoms of a non-metal or metalloid to those atoms.", "The remaining notes are on the crystal's structure and ground state.", "The gap in r²SCAN+rVV10 is typically 20 to 30% too narrow, by our tests."], "values": {"mean_charges_e": {"K": 0.9, "C": 0.97, "O": -1.26, "N": -1.27, "H": 0.3}, "charges_of_unlike_sites_e": {"C1": 1.18, "C2": 1.75, "C3": 0.56, "C4": 0.56, "C5": 1.75, "C6": -0.01, "H1": 0.12, "H2": 0.66, "H3": 0.12}, "mean_basin_volumes_Å3": {"K": 21.4, "C": 7.3, "O": 16.8, "N": 16.6, "H": 4.3}}, "structure": {"cell": {"a": 4.207, "b": 12.348, "c": 13.736, "beta": 91.99}, "sites": [["K", "4a", 0, -0.0004, 0], ["C", "4a", -0.0008, 0.4406, 0.7489], ["C", "4a", 0.0984, 0.2716, 0.1069], ["C", "4a", 0.1803, 0.2838, 0.8161], ["C", "4a", 0.3156, 0.216, 0.1814], ["C", "4a", 0.3964, 0.2276, 0.8904], ["C", "4a", 0.4977, 0.2753, 0.2488], ["O", "4a", 0.0656, 0.2064, 0.4429], ["O", "4a", 0.0902, 0.3714, 0.1021], ["O", "4a", 0.4045, 0.128, 0.8956], ["O", "4a", 0.4308, 0.2942, 0.5544], ["N", "4a", 0.1784, 0.3919, 0.8177], ["N", "4a", 0.3193, 0.1078, 0.1801], ["H", "4a", -0.0001, 0.4718, 0.2488], ["H", "4a", 0.244, 0.2497, 0.4975], ["H", "4a", 0.4973, 0.363, 0.2487]], "relaxed_in": "r²SCAN+rVV10", "starting_structure": "a measured one from the Crystallography Open Database"}, "ground_state": {"method": "r²SCAN+rVV10", "program": "our DFT code", "energy_above_hull_meV_per_atom": 185, "magnetic_order": "none"}, "run_times": {"this_property": ["Our DFT code, r²SCAN+rVV10 single point with Bader charges (32 atoms, 108 k-points): 28 s on 16 vCPUs (AMD EPYC)."]}}